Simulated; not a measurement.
{"formula": "NaLiTeS3", "space_group": "P2_1/m", "property": "orbital make-up of the electronic states", "method": {"name": "r²SCAN, with Löwdin's projections of the states", "program": "our DFT code", "known_error": "In our tests on 61 crystals, our DFT code and VASP agreed within 0.05 eV on a centre and 1 point on a share nine times in ten, but another choice of orbitals often changes a share by 10 to 60% of itself, and typically moves a centre by 0.1 eV, or by 0.3 for an early metal's d and 0.7 for a metal's p."}, "notes": ["Our DFT code projects the states on free atoms' orbitals, made orthogonal by Löwdin's method, and our own script averages over energy, so counts and shares are approximate.", "A shell's centre is the mean energy of the middle 80% of its filled states, over all its element's atoms, and its marks are the means around their 10% and 90% points. Its count includes its share of the bonds, so a formally empty shell has one too.", "Energies are from the valence-band top, and states are counted down to −17 eV. A shell may have gaps between its marks, so its centre is a mean and needn't be a level. Weight in a distant band can pull a mark far out, and the centre too.", "The shares of the highest filled and the lowest empty state are means over any states that are degenerate with them. Those within 0.3 eV can differ, since a flatter band nearby can outweigh that state.", "The rest of the states lies in shells that aren't named, such as most elements' outer s, or in no orbital, as between the atoms. Most metals' empty p shells aren't projected on, so their neighbours' counts and shares take in part of that weight.", "These states are calculated without spin–orbit coupling, which would split Te 5p."], "caution": "The crystal's structure or ground state is in some doubt; see the notes after the results.", "structure": {"cell": {"a": 7.08, "b": 3.885, "c": 9.983, "beta": 101.72}, "sites": [["Na", "2e", 0.1315, 0.25, 0.1717], ["Li", "2e", 0.8576, 0.25, 0.4337], ["Te", "2e", 0.3639, 0.25, 0.8243], ["S", "2e", 0.0329, 0.25, 0.6774], ["S", "2e", 0.5222, 0.25, 0.3208], ["S", "2e", 0.7412, 0.25, 0.0103]], "relaxed_in": "r²SCAN", "starting_structure": "a calculated one from the Alexandria database"}, "values": {"filled_shells": {"Te 5s": {"electrons_per_atom": 1.9, "centre_eV": -11.1, "lower_mark_eV": -14.6, "upper_mark_eV": -2.2}, "Te 5p": {"electrons_per_atom": 3.0, "centre_eV": null, "lower_mark_eV": null, "upper_mark_eV": -3.3}, "S 3p": {"electrons_per_atom": 4.9, "centre_eV": -2.16, "lower_mark_eV": -4.7, "upper_mark_eV": -0.7}}, "shares_within_0.3_eV_of_the_valence_band_top_percent": {"S 3p": 83, "Te 5s": 14, "Te 5p": 1, "the rest": 3}, "shares_within_0.3_eV_of_the_conduction_band_bottom_percent": {"Te 5p": 51, "S 3p": 33, "the rest": 17}, "shares_of_the_highest_filled_state_percent": {"S 3p": 83, "Te 5s": 15, "the rest": 2}, "shares_of_the_lowest_empty_state_percent": {"Te 5p": 53, "S 3p": 27, "the rest": 20}}, "ground_state": {"method": "r²SCAN", "program": "our DFT code", "energy_above_hull_meV_per_atom": 73, "magnetic_order": "none"}, "notes_on_the_results": {"notes": ["Part of Te 5p lies far down, among the s bands, which pull its lower mark down to −11.8 eV, and can pull its centre too, which comes out at −5.15 eV, so neither is given as a value.", "The remaining notes are on the crystal's structure and ground state.", "Without spin–orbit coupling, a narrow gap in r²SCAN of a compound of Sb, Te, Hg or Tl can be too wide as well as too narrow."]}, "run_times": {"this_property": ["Our DFT code, r²SCAN single point with density of states (12 atoms, 84 k-points, 672-point k-mesh for the density of states): 36 s on 16 vCPUs (Intel Xeon)."]}}